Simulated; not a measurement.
{"material": "amorphous Si₆₇B₃₃ oxynitride with 18% N", "nominal_atomic_percent": {"B": 12.3, "N": 11.29, "O": 51.44, "Si": 24.97}, "how_its_cells_were_made": "The learned potential PET-MAD-S 1.6 cooled 6 melts of about 102 atoms (starting temperature 4300 to 4500 K) at 120 K/ps, with its pressure corrected to DFT's, to 45% of their starting temperature, and then to 300 K in a few ps. VASP, in r²SCAN+rVV10 without spin, then relaxed each glass's atoms and volume at 0 K. Springs kept the hot anions from pairing. So fast a quench leaves more disorder than a real glass has, and the composition may really crystallise or unmix.", "caution": "Some of these results are doubtful; see the notes after them.", "cell": "Number 5 of 6. One cell's values scatter about the glass's.", "atoms_in_the_cell": {"B": 13, "N": 11, "O": 51, "Si": 24}, "structure": {"method": "A learned potential's quench, last relaxed in r²SCAN+rVV10 by our DFT code.", "cubic_cell_side_angstrom": 10.933, "positions_angstrom": {"B": [[5.28, 6.35, 10.58], [1.15, 0.3, 10.33], [2.11, 1.36, 6.99], [4.58, 8.87, 5.72], [1.06, 3.75, 7.56], [4.46, 9.43, 3.07], [0.81, 3.85, 0.94], [5.18, 2.22, 1.29], [0.38, 7.58, 5.58], [1.8, 1.49, 1.39], [10.93, 0.19, 5.98], [7.33, 1.73, 8.09], [4.32, 4.01, 10.41]], "N": [[1.1, 0.91, 6.26], [1.79, 4.97, 7.45], [0.69, 7.73, 6.97], [4.1, 8.7, 4.28], [4.05, 3.71, 9.09], [0.82, 2.5, 1.02], [5.28, 7.27, 9.44], [0.65, 5.1, 0.71], [4.69, 9.94, 1.92], [5.25, 10.1, 6.05], [3.45, 0.8, 7.37]], "O": [[3.29, 3.6, 4.11], [3.86, 9.36, 8.58], [8.89, 5.8, 0.94], [7.86, 2.41, 7.03], [10.12, 0.35, 4.85], [8.94, 7.9, 7.13], [1.8, 10.86, 9.22], [2.83, 6.12, 4.65], [9.25, 2.76, 0.08], [10.16, 7.1, 5.07], [7.32, 2.26, 9.34], [7.89, 10.09, 5.86], [7.23, 5.29, 2.76], [5.06, 2.32, 2.68], [10.57, 7.54, 0.13], [6.78, 0.49, 7.93], [4.47, 3.07, 0.51], [7.06, 4.08, 0.35], [1.22, 8.09, 4.54], [5.59, 1.93, 5.93], [10.78, 0.71, 10.24], [8.05, 7.86, 9.95], [10.71, 3.54, 7.93], [7.74, 1.4, 4.51], [2.27, 7.8, 2.49], [2.57, 1.61, 2.47], [4.43, 5.34, 10.86], [9.2, 5.32, 6.8], [1.79, 0.35, 0.63], [10.21, 9.07, 9.13], [0.04, 9.49, 2.51], [5.24, 5.53, 4.32], [9.82, 0.84, 1.8], [8.48, 10.07, 3.26], [4.16, 4.43, 6.41], [5.94, 1.16, 0.85], [4.17, 0.26, 10.25], [2.07, 2.77, 7.46], [7.17, 3.9, 5.0], [9.07, 9.57, 0.66], [7.58, 6.5, 5.12], [6.24, 9.64, 10.6], [3.69, 0.98, 4.63], [2.65, 7.05, 8.68], [10.7, 6.83, 2.57], [8.63, 4.57, 9.24], [6.7, 8.91, 8.01], [10.42, 10.13, 6.82], [10.82, 6.05, 8.81], [4.31, 7.83, 6.62], [6.32, 6.56, 0.57]], "Si": [[2.83, 7.58, 4.01], [3.29, 4.07, 7.74], [6.71, 10.12, 6.97], [1.28, 6.48, 8.01], [9.82, 4.89, 8.23], [7.09, 2.41, 5.58], [3.4, 10.86, 8.86], [4.49, 0.72, 6.02], [10.31, 1.68, 0.53], [8.89, 6.71, 6.05], [6.57, 8.44, 9.57], [0.69, 8.08, 2.84], [10.29, 8.75, 7.56], [3.88, 4.87, 4.89], [7.34, 5.46, 1.17], [8.56, 0.01, 4.64], [10.44, 6.23, 1.06], [3.68, 2.14, 3.5], [8.04, 3.41, 10.19], [6.83, 5.3, 4.31], [4.05, 7.8, 8.31], [9.44, 8.5, 10.43], [9.56, 10.2, 2.06], [5.24, 10.67, 0.46]]}}, "density": {"method": "The volume that VASP's r²SCAN+rVV10 gave after the learned potential's quench.", "known_error": "It was 4% from the measured density (root mean square) in 45 oxide glasses and dense films.", "g_per_cm3": 2.27}, "thermal_conductivity": {"method": "Calculated by the harmonic theory of Allen and Feldman, in r²SCAN+rVV10 without spin, by our plane-wave PAW DFT code. That relaxed the cell's atoms again at its volume, to 0.003 eV/Å, and found its force constants by perturbation theory, at 500 eV and Γ. They were interpolated to 4×4×4 wavevectors, with the long-ranged forces of the Born charges. A mode's diffusivity sums its couplings to the others by the heat flux, and we gave that sum's delta function a Gaussian's standard deviation of 1.7 meV, which is four spacings of the lower half of the modes. The modes have Bose–Einstein statistics, and the structure is frozen at every temperature. Anharmonicity, the long free paths of sound waves, any electrons' heat and a film's interfaces are left out.", "known_error": "It usually reads low, and it failed its check on films. For about 55 bulk oxide glasses at room temperature, it gave a median 0.8 of the measured value, and 0.65 to 1.1 for eight in ten. About a quarter of those were measured as diffusivities, which we multiplied by our own heat capacities. For 19 oxide and nitride films the median was 0.8 too, but that range was 0.5 to 1.6, and it predicted the changes between one laboratory's films no better than assuming none. In–Zn and In–Ga–Zn oxides read 0.45 to 0.75, and no oxide of Hf or Zr could be checked. Other temperatures are nearly unchecked, and the cold values can be much lower still, as Si₃N₄'s was at 100 K.", "at_300_k_w_per_m_k": 0.91, "along_x_y_and_z_at_300_k_w_per_m_k": [0.745, 0.922, 1.06], "by_temperature_w_per_m_k": {"100 K": 0.435, "150 K": 0.61, "200 K": 0.739, "250 K": 0.836, "300 K": 0.91, "400 K": 1.02, "500 K": 1.08, "600 K": 1.13}}, "dielectric_response": {"method": "Perturbation theory in r²SCAN+rVV10 by our DFT code, on a shifted 2×2×2 mesh, with the ions' part from the harmonic modes at Γ. One soft mode can dominate that part in a cell.", "known_error": "These weren't themselves checked against measurements. In 356 oxide cells both constants were a median 2% above those of a method in VASP, whose static constant erred by about 25% against measured oxides. That one was 1.6 to 1.8 times too high for five of nine films with much La or Zr, and only 0.4 to 0.6 of the four highest measured constants, those of Nb₂O₅, SrTa₂O₆, LaLuO₃ and a bismuth borate.", "electronic_dielectric_constant": 2.45, "static_dielectric_constant": 4.43, "mean_born_charges_e": {"B": 2.1, "N": -1.91, "O": -1.68, "Si": 3.31}}, "notes_on_the_results": {"caution": ["In this cell, as last relaxed in r²SCAN+rVV10 by our DFT code, boron has only two neighbours within 2 Å at 2 of 13 sites. The learned potential's fast quench often leaves such atoms, which a real glass needn't have. In r²SCAN+rVV10, cells with them typically have a harmonic mode at 1,800 to 2,100 cm⁻¹, which cells without them lack."]}, "run_times": ["r²SCAN+rVV10 relaxation, perturbation theory with a field and Allen–Feldman sums in our DFT code (99 atoms): 469 s on 16 vCPUs (AMD EPYC)."]}